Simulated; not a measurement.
{"formula": "KLu(C2O4)2·4H2O", "space_group": "I4_1/a", "property": "electric field gradients and quadrupole couplings", "method": {"name": "r²SCAN+rVV10", "program": "dft", "known_error": "In our tests on 74 crystals, 83 quadrupole couplings of various elements lay typically 10% from the measured ones, and within 25% four times in five, though small ones can be far off."}, "notes": ["The gradients are for atoms at rest. Vzz is the tensor's principal value of largest size. A coupling is the size of eQVzz/h, for the isotope's tabulated quadrupole moment Q (Stone, IAEA, INDC(NDS)-0833, 2021). A site's number counts its element's sites in the structure's order.", "Spin–orbit coupling is left out, which can move the gradients at and beside Lu. In our tests it moved some heavy elements' by next to nothing, and Bi's in Bi₂Se₃ by over half.", "Our tests had no ²H. Where water or a CH₃, NH₃ or NH₄ group turns, a measured coupling is an average, and can be far smaller.", "The remaining notes are on the crystal's structure and ground state.", "The gap in r²SCAN+rVV10 is typically 20 to 30% too narrow, by our tests."], "caution": "Some of these results are doubtful; see the notes after them.", "structure": {"origin_choice": 2, "cell": {"a": 11.264, "c": 8.66}, "sites": [["K", "4a", 0, 0.25, 0.125], ["Lu", "4b", 0, 0.25, 0.625], ["H", "16f", 0.0912, 0.006, 0.8632], ["H", "16f", 0.1684, 0.4991, -0.0125], ["C", "16f", 0.0041, 0.4763, 0.4172], ["O", "16f", 0.004, 0.053, 0.6887], ["O", "16f", 0.0107, 0.3665, 0.4022], ["O", "16f", 0.1478, 0.4561, 0.0822]], "relaxed_in": "r²SCAN+rVV10", "starting_structure": "a measured one from the Crystallography Open Database"}, "values": {"sites": {"K": {"Vzz_1e21_V_per_m2": -1.8, "asymmetry": 0.0, "Vzz_axis": "along c", "isotope": "39K", "quadrupole_coupling_size_MHz": 2.62, "highest_NQR_line_MHz": 1.31}, "Lu": {"Vzz_1e21_V_per_m2": 0.24, "asymmetry": 0.0, "isotope": "175Lu", "quadrupole_coupling_size_MHz": 20.4, "highest_NQR_line_MHz": 4.37}, "H1": {"Vzz_1e21_V_per_m2": 3.82, "asymmetry": 0.11, "isotope": "2H", "quadrupole_coupling_size_MHz": 0.264, "highest_NQR_line_MHz": 0.205}, "H2": {"Vzz_1e21_V_per_m2": 3.43, "asymmetry": 0.13, "isotope": "2H", "quadrupole_coupling_size_MHz": 0.237, "highest_NQR_line_MHz": 0.186}, "C": {"Vzz_1e21_V_per_m2": 3.81, "asymmetry": 0.3}, "O1": {"Vzz_1e21_V_per_m2": -11.9, "asymmetry": 0.6, "isotope": "17O", "quadrupole_coupling_size_MHz": 7.36, "highest_NQR_line_MHz": 2.08}, "O2": {"Vzz_1e21_V_per_m2": -12.3, "asymmetry": 0.43, "isotope": "17O", "quadrupole_coupling_size_MHz": 7.59, "highest_NQR_line_MHz": 2.2}, "O3": {"Vzz_1e21_V_per_m2": -13.4, "asymmetry": 0.84, "isotope": "17O", "quadrupole_coupling_size_MHz": 8.27, "highest_NQR_line_MHz": 2.24}}}, "ground_state": {"method": "r²SCAN+rVV10", "program": "dft", "energy_above_hull_meV_per_atom": 31, "magnetic_order": "none"}, "notes_on_the_results": {"notes": ["Where the asymmetry is near 1, Vzz's sign and axis say little."]}, "run_times": {"this_property": ["r²SCAN+rVV10 single point with electric field gradients (52 atoms, 96 k-points): 22 s on 16 vCPUs (AMD EPYC)."]}}